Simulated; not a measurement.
{"formula": "PbFePuO5", "space_group": "C2/c", "property": "magnetic ground state among collinear orders", "method": {"name": "r²SCAN+U (U = 2.5 eV on Fe and 1 eV on Pu)", "program": "dft", "known_error": "On oxides and halides with a U in our tests, it told rightly whether a magnet has a net moment or is an antiferromagnet in 158 of 184, missed measured ordered moments by 0.3 μB on average, and gave an order to 10 of 11 that really have none."}, "notes": ["The moments are spins alone, and a site's is that within a sphere whose radius is about 0.4 of its atom's shortest bond.", "A label such as O1 counts that element's sites, in the structure's order.", "The values with spin–orbit coupling rest on a further run, with no atom moved and the spins started along c. All the others leave it out. A small change in an actinide's spin doesn't show that the coupling matters little.", "The moments on plutonium are the spins alone, without the orbital moment, which opposes the spin and is usually as large or larger. The real moments on plutonium, and their order, may be quite different, or they may vanish.", "In our tests on oxides, the gap in r²SCAN with a U missed measured ones by 0.5 eV on average, and was about as often too wide as too narrow."], "caution": "Some of these results are doubtful; see the notes after them.", "structure": {"cell": {"a": 7.15, "b": 9.71, "c": 7.867, "beta": 114.24}, "sites": [["Pb", "4e", 0, 0.3278, 0.25], ["Fe", "4e", 0, 0.6847, 0.25], ["Pu", "4a", 0, 0, 0], ["O", "4e", 0, 0.0813, 0.25], ["O", "8f", 0.1066, 0.205, 0.6131], ["O", "8f", 0.1924, 0.4377, 0.9142]], "relaxed_in": "r²SCAN+U (U = 2.5 eV on Fe and 1 eV on Pu)", "starting_structure": "a calculated one from the Alexandria database"}, "values": {"magnetic_order": "antiferromagnetic", "kind_of_order_is_decided_in_this_method": true, "net_moment_μB_per_formula_unit": 0.0, "site_moments_μB": {"Fe": [3.75, -3.75], "Pu": [2.81, -2.81], "O1": [0.06, -0.06], "O2": [0.16, -0.16], "O3": [0.08, -0.08]}, "with_spin_orbit": {"sizes_of_spin_moments_μB": {"Fe": 3.75, "Pu": 2.63, "O": {"from": 0.05, "to": 0.15}}}, "without_it_on_the_same_k_points": {"sizes_of_spin_moments_μB": {"Fe": 3.75, "Pu": 2.81, "O": {"from": 0.06, "to": 0.16}}}, "list_of_orders": [{"order": "the ground state's order (spins opposed in all of the Fe–Pu pairs at 3.65 Å, none at 3.75 Å, none of the Pu–Pu pairs at 3.93 Å and all of the Fe–Fe pairs at 4.29 Å)", "energy_meV_per_magnetic_atom": -1.4}, {"order": "parallel spins", "energy_meV_per_magnetic_atom": 0}, {"order": "spins opposed in half of the Fe–Pu pairs at 3.65 Å, none at 3.75 Å, all of the Pu–Pu pairs at 3.93 Å and half of the Fe–Fe pairs at 4.29 Å", "energy_meV_per_magnetic_atom": 4.0}, {"order": "spins opposed in none of the Fe–Pu pairs at 3.65 Å, all at 3.75 Å, none of the Pu–Pu pairs at 3.93 Å and all of the Fe–Fe pairs at 4.29 Å", "energy_meV_per_magnetic_atom": 19.0}, {"order": "Fe opposed to Pu (spins opposed in all of the Fe–Pu pairs at 3.65 Å, all at 3.75 Å, none of the Pu–Pu pairs at 3.93 Å and none of the Fe–Fe pairs at 4.29 Å)", "energy_meV_per_magnetic_atom": 23}]}, "ground_state": {"method": "r²SCAN+U", "program": "dft", "energy_above_hull_meV_per_atom": 133}, "notes_on_the_results": {"notes": ["By their coarse meshes of k-points, the list's energies can be several meV off.", "Spins are opposed in all of the Fe–Pu pairs at 3.64 Å and in none at 3.75 Å. The spins form alternating (1 0 −2) layers, 1.9 Å apart. The pairs that O bridges at over 140° are Fe–O–Pu at 3.75 Å (141°), all parallel.", "This is the lowest state found from 12 collinear starts. The list's distances and energies, per Fe or Pu atom, are from rougher runs with fewer k-points, on the structure relaxed from parallel spins. With the two compared states relaxed and with the full k-points, this state lies 1.9 meV per Fe or Pu atom below parallel spins. The list leaves out further states, from +12.5 up.", "The electrons with a U may settle in several states, and this is the lowest that a search found in this cell."]}}